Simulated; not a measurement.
{"title": "HF splitting its H–F bond, from starts over Hf and O, on hydroxylated monoclinic HfO₂(001), with 7.6 bridging OH per nm²", "sort": "an etchant's dissociation", "process": "chemical etching, by neutral molecules or atoms in a vacuum, with no ions, light or solvent", "equation": "the surface + HF(g) → F (on 1 Hf) + H (on 1 O)", "notation": "A star marks an atom that is bound to the rest of the solid, a dot a dangling bond, and (g) one molecule or atom in the gas.", "surface": "hydroxylated monoclinic HfO₂(001), with 7.6 bridging OH per nm².", "molecules": ["HF, hydrogen fluoride"], "series": [{"series": "A molecule parts over two of the surface's atoms (the proton's relay: none; the surface: hydroxylated monoclinic HfO₂(001), with 7.6 bridging OH per nm²; the atoms to which its halves are drawn: Hf and O)", "what_changes": "the etchant", "here": "HF"}, {"series": "A molecule parts over two of the surface's atoms (the etchant: HF; the proton's relay: none; the atoms to which its halves are drawn: a cation and O)", "what_changes": "the surface and its site", "here": "hydroxylated monoclinic HfO₂(001), with 7.6 bridging OH per nm²; Hf and O"}], "method": {"slab": "The slab was cut from the bulk crystal, with 4 trilayers, of which the lowest is held. Water was split on it, at places that were sought with the learned potential PET-MAD and ranked in r²SCAN+rVV10. Its back has the same ending, which is held too. For this record DFT relaxed all but the 36 held atoms of the slab's 120 (Hf₃₂H₁₆O₇₂), in a periodic cell of 10.18 by 10.37 Å at 90° (1.06 nm²) that is 27.5 Å high.", "dft": "Plane-wave PAW DFT, with a cutoff of 570 eV (around which the plane waves fade out), the Γ point alone, Gaussian smearing of 0.01 eV and a dipole correction. Each gas is one molecule in a box, at the same cutoff. Structures were converged on r²SCAN+rVV10's own forces, to 0.03 eV/Å unless a doubt says otherwise, by our optimiser, in which a learned potential only chooses the next point. Each energy is then a single point with a search for lower electronic states, magnetic ones included. The values in HSE06-D3(BJ), rev-vdW-DF2, RPBE and ωB97M-V are such single points on r²SCAN+rVV10's structures, and not those methods' own minima or saddles. RPBE has no dispersion term, so can put a state that dispersion binds, as it does a large adsorbed molecule, far too high.", "search": "Paths were searched with the potential PET-MAD (PET-MAD-S 1.6, learned from r²SCAN without spin), with D3(BJ) added. From 4 choices of reacting atoms it relaxed 159 poses with the bonds half made, tried to climb from 10 of them to saddles, and drove the bonds from 16 other starts, and found 19 paths, repeats included. The choices were of these sorts: over two bonded atoms; over two atoms that aren't bonded. One of the lowest paths was then tried in DFT. A lower path, or another reaction altogether, may exist. Any barrier between the gas and the path's start wasn't searched for in DFT. Beside those counts, a second search from 26 new starts, with another learned potential, offered DFT two further paths.", "zero_point_terms": "They are harmonic, from the vibrations of 12 atoms at and around the reacting bonds, with all the others held."}, "known_errors": ["This sort of step hasn't been checked against measurements. Where 17 saddles from the same search were set against experiments, mostly for small molecules on silicon and metals, r²SCAN+rVV10's energy from the gas was off by 0.38 eV on average (70% of their mean size), and too low in 16.", "In a random 44 steps with a whole barrier, a harder search from another seed moved that by a mean 0.04 eV (3%), and lowered no highest saddle by over 0.05 eV, but in two it found only a barrier 0.3 or 0.5 eV (5 or 48%) higher. Of eight with a partial or stray path, it lowered one by 1.05 eV (75% of those barriers' mean). Of 11 with no barrier, it gave a saddle in one. ", "Energies are electronic ones, extrapolated to no smearing, with no zero-point, thermal or entropy terms and no spin–orbit coupling. They hold for this slab and coverage, and the slab's size wasn't varied for this case."], "reacting_bonds": {"mechanism_searched": "The molecule's F is drawn towards Hf, but may end elsewhere. Its H is drawn towards O, but may end elsewhere.", "site_and_mechanism": "over two bonded atoms", "bonds_to_break": ["F121–H122"], "pairs_that_the_search_drew_together": ["Hf97–F121", "O108–H122"]}, "outcome": "No barrier was found along this path. DFT followed it downhill to the reacted state. It starts 0.27 eV below the reactants apart, with the gas's nearest atom 2.4 Å from one of the surface's.", "values": [{"quantity": "barrier from the path's start to its end", "definition": "No saddle was found, in r²SCAN+rVV10. The other methods didn't test that.", "eV": {"r²SCAN+rVV10": 0.0}}, {"quantity": "reaction energy", "definition": "The energy of the path's end less that of the reactants apart. It's negative where the step releases energy. The product is the minimum in which this path ends, and may not be the lowest.", "eV": {"r²SCAN+rVV10": -1.67, "HSE06-D3(BJ)": -1.53, "rev-vdW-DF2": -1.42, "RPBE": -0.93, "ωB97M-V": -1.65}, "agreement": "The slab's 4 methods with dispersion agree on the sign, and span 0.25 eV, or 15% of r²SCAN+rVV10's value. RPBE, without dispersion, has the same sign as r²SCAN+rVV10.", "zero_point_term_to_add_eV": {"r²SCAN+rVV10": 0.1}}], "notes": ["A separate search over sites and conformers found no product of this equation alone that lies more than 0.05 eV below this path's."], "states": {"about": "All of these are r²SCAN+rVV10's, unless a key names another method. An atom's number is its place in the cell, and a bonded neighbour is any atom within about 1.3 times the sum of the covalent radii, which at a saddle can be a mere contact. Energies count from the surface before the step, with any arriving gas far away. Stiff vibrations are the harmonic ones above 1300 cm⁻¹, of the atoms around the reacting bonds alone. A slab's gap and edges are those of the whole thin slab at its k-points, surface states and underside included, so they aren't the material's own. Where a molecule has no bound empty level, its LUMO is a state of its box. The dipole is the whole cell's, and is positive where its positive end is on top.", "in_order": [{"state": "the surface before the step", "is": "a minimum", "stiff_vibrations_per_cm": [3488, 3848], "bonded_neighbours_Å": {"Hf97": "O108 1.96, O91 2.05, O85 2.07, O113 2.13, O102 2.15, O84 2.20", "O108": "Hf97 1.96, Hf95 2.01"}, "bader_charges_e": {"Hf97": 2.69, "O108": -1.28}, "gap_eV": {"r²SCAN+rVV10": 4.83, "HSE06-D3(BJ)": 5.98}, "band_edges_from_the_vacuum_eV": {"r²SCAN+rVV10": {"highest_filled": -7.09, "lowest_empty": -2.26}, "HSE06-D3(BJ)": {"highest_filled": -7.83, "lowest_empty": -1.85}}, "dipole_e_Å": -0.01}, {"state": "the arriving gas", "is": "a molecule of HF", "lengths_Å": {"F121–H122": 0.92}, "stiff_vibrations_per_cm": [4095], "bonded_neighbours_Å": {"F121": "H122 0.92", "H122": "F121 0.92"}, "bader_charges_e": {"F121": -0.72, "H122": 0.72}, "homo_lumo_gap_eV": {"r²SCAN+rVV10": 9.73, "HSE06-D3(BJ)": 10.74}}, {"state": "the path's start", "is": "no minimum, but the point from which DFT's free relaxation began, as the potential's search placed it", "energy_eV": -0.27, "lengths_Å": {"F121–H122": 0.93, "Hf97–F121": 4.24, "O108–H122": 2.4}}, {"state": "the path's end", "is": "a minimum", "energy_eV": -1.67, "lengths_Å": {"F121–H122": 2.13, "Hf97–F121": 1.99, "O108–H122": 0.96}, "stiff_vibrations_per_cm": [3630, 3784, 3871], "bonded_neighbours_Å": {"Hf97": "F121 1.99, O91 2.06, O102 2.11, O113 2.15, O85 2.16, O108 2.19, O84 2.27", "O108": "H122 0.96, Hf95 2.14, Hf97 2.19", "F121": "Hf97 1.99", "H122": "O108 0.96"}, "bader_charges_e": {"Hf97": 2.78, "O108": -1.29, "F121": -0.77, "H122": 0.61, "sum over the atoms from the gas": -0.15}, "gap_eV": {"r²SCAN+rVV10": 4.79, "HSE06-D3(BJ)": 5.94}, "dipole_e_Å": -0.02}]}, "structures": {"about": "Positions in Å of the reacting groups and the atoms that hold them, with the vacuum along +z. The minima and saddles are r²SCAN+rVV10's. The slab is periodic in its plane, so two bonded atoms may be printed a cell apart.", "the path's start": "O84 7.80 1.28 14.20; O85 8.27 -1.24 14.46; O91 10.09 1.75 15.28; Hf95 6.77 2.75 15.56; Hf97 8.84 0.21 15.81; O102 10.66 -0.80 16.34; O108 7.48 1.28 16.77; O113 8.01 -1.33 17.03; F121 8.18 1.03 19.91; H122 7.72 0.87 19.12", "the path's end": "O84 7.77 1.29 14.29; O85 8.30 -1.23 14.50; O91 10.09 1.76 15.21; Hf95 6.69 2.82 15.45; Hf97 8.91 0.25 15.96; O102 10.69 -0.86 16.23; O108 7.13 1.22 16.80; O113 7.94 -1.37 17.01; F121 9.47 0.95 17.73; H122 7.40 1.42 17.70"}, "run_times": ["search for the step's paths with the learned potential PET-MAD and D3(BJ) (122 atoms): 1,451 s on 16 vCPUs (AMD EPYC).", "starts for a second search with the learned potential PET-MAD and D3(BJ) (122 atoms): 391 s on 8 vCPUs (AMD EPYC).", "searches for saddles and their ends with a learned potential, and not DFT (122 atoms): 20 s on one shared H100.", "single points on a second search's paths with the learned potential PET-MAD and D3(BJ) (122 atoms): 149 s on 4 vCPUs (AMD EPYC).", "r²SCAN+rVV10 relaxation, with the learned potential PET-MAD choosing the steps, 5 runs (120 to 122 atoms): 51 to 283 s each on 16 vCPUs (AMD EPYC, Intel Xeon).", "r²SCAN+rVV10 single point, with a search for lower electronic states, 7 runs (120 to 122 atoms): 125 to 188 s each on 16 vCPUs (AMD EPYC, Intel Xeon).", "r²SCAN+rVV10 relaxation of a molecule in the DFT code, with the learned potential PET-MAD choosing the steps (2 atoms): 11 s on 8 vCPUs (AMD EPYC).", "r²SCAN+rVV10 single point of a molecule in the DFT code, with a search for lower electronic states (2 atoms): 17 s on 8 vCPUs (AMD EPYC).", "r²SCAN+rVV10 search for saddles and their ends in the DFT code, with the learned potential PET-MAD choosing the steps (122 atoms): 326 s on 16 vCPUs (AMD EPYC).", "search for the lowest product with the learned potential PET-MAD and D3(BJ) (122 atoms): 417 s on 16 vCPUs (AMD EPYC).", "rev-vdW-DF2 single point of a molecule in the DFT code, with a search for lower electronic states (2 atoms): 9 s on 8 vCPUs (AMD EPYC).", "RPBE single point of a molecule in the DFT code, with a search for lower electronic states (2 atoms): 6 s on 8 vCPUs (AMD EPYC).", "HSE06-D3(BJ) single point of a molecule in the DFT code, with a search for lower electronic states (2 atoms): 12 s on 8 vCPUs (AMD EPYC).", "ωB97M-V single point of a molecule in the DFT code, with a search for lower electronic states (2 atoms): 30 s on 8 vCPUs (AMD EPYC).", "rev-vdW-DF2 single point, with a search for lower electronic states, 2 runs (120 to 122 atoms): 71 to 76 s each on 16 vCPUs (AMD EPYC, Intel Xeon).", "RPBE single point, with a search for lower electronic states, 2 runs (120 to 122 atoms): 37 to 129 s each on 16 vCPUs (AMD EPYC, Intel Xeon).", "HSE06-D3(BJ) single point, with a search for lower electronic states, 2 runs (120 to 122 atoms): 19 to 24 s each on one H200.", "ωB97M-V single point, with a search for lower electronic states, 2 runs (120 to 122 atoms): 42 to 45 s each on one H200.", "r²SCAN+rVV10 force constants by finite differences in the DFT code, 2 runs (120 to 122 atoms): 618 to 784 s each on 16 vCPUs (AMD EPYC).", "r²SCAN+rVV10 force constants by finite differences in the DFT code (2 atoms): 25 s on 8 vCPUs (AMD EPYC)."]}